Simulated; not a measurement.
{"formula": "Cu2CdGeSe4", "space_group": "I-42m", "property": "point defect", "of": {"defect": "Cu on Ge's site"}, "method": {"name": "HSE06 supercell at one k-point, with the atoms held where r²SCAN left them after a search in PBEsol, and corrected for its size", "program": "VASP 6.6.1, with our DFT code for the band gap and the permittivities, our DFT code for the step to the valence-band top, and pydefect 0.10.1 for the correction", "known_error": "This sort of defect wasn't checked systematically, but donors' levels deeper than 0.1 eV were 0.3 eV from measured ones on average, and anion vacancies' 0.5 eV. Any check of this hybrid's levels against measurement, here or in the notes, used r²SCAN's step from the supercell's highest filled level to the valence-band top. None was repeated with the hybrid's own step, which is used here. That step is calculated in our DFT code, and is taken to be the same in VASP."}, "notes": ["Charges from +3 to −3 were calculated, in a supercell of 48 atoms whose images lie 10.7 Å apart. There, at one mean-value k-point, away from Γ, VASP relaxed 21 defect structures with PBEsol, and then, with r²SCAN, the best at each charge that the defect held. A relaxation stops, often at its first step in the second functional, once it is predicted to gain under 4 meV more in the first or 8 meV in the second, and that gain is counted. One that runs out of steps may have up to 50 meV left. The size correction (after Kumagai and Oba) uses a static permittivity of 13.2 to 13.5 by axis, from our DFT code's perturbation theory with r²SCAN. That functional gives this crystal a direct gap of only 0.16 eV, so the permittivity is a rough one, from a coarse k-mesh that avoids the points of high symmetry.", "Each charge's spin was chosen at a k-point that splits degenerate levels, and in PBEsol unless another came close there, so a higher one may be the true one. Only the nearest neighbours are listed, so longer bonds may be left out.", "The remaining notes are on the crystal's structure and ground state.", "r²SCAN puts Cu's and Ag's filled d levels too high, so such a compound's gap is typically 0.6 to 1.1 eV too narrow, and can close."], "caution": "Some of these results are doubtful; see the notes after them.", "values": {"host_band_gap_eV": 0.85, "stable_charges": [0, -1, -2], "transition_levels": [{"charges": "0/-1", "above_valence_band_eV": 0.19, "below_conduction_band_eV": 0.66}, {"charges": "-1/-2", "above_valence_band_eV": 0.7, "below_conduction_band_eV": 0.15}]}, "structure": {"cell": {"a": 5.773, "c": 11.081}, "sites": [["Cu", "4d", 0, 0.5, 0.25], ["Cd", "2a", 0, 0, 0], ["Ge", "2b", 0, 0, 0.5], ["Se", "8i", 0.2307, 0.2307, 0.3648]], "relaxed_in": "r²SCAN", "starting_structure": "a calculated one from the Materials Project"}, "ground_state": {"method": "r²SCAN", "program": "our DFT code", "energy_above_hull_meV_per_atom": 3, "magnetic_order": "none"}, "notes_on_the_results": {"notes": ["VASP then ran HSE06 on three of the defect's structures and on the perfect cell, with the atoms held. Those are the states that were stable in r²SCAN or might become so, with any other spin that lay lowest in PBEsol but that neither of the two could hold, and the hybrid hasn't tested any other charge. The valence-band top is the perfect cell's highest level, moved by HSE06's own step from its k-point to the true top, and the gap of 0.8 eV is HSE06's by our DFT code. The step from the perfect cell's highest filled level to the valence-band top is 0.19 eV, by two HSE06 runs in our DFT code on r²SCAN's structures: the perfect supercell at its one k-point, and the crystal's own cell on a k-mesh. Having only one k-point shifts that level, usually downwards through the exact exchange, and counting the step from it cancels that error.", "As the Fermi level rises through the gap, the defect's charge goes from 0 to −1, then −2. (0/−1) lies 0.19 eV above the valence-band top and 0.66 eV below the conduction-band bottom. (−1/−2) lies 0.70 eV above the valence-band top and 0.15 eV below the conduction-band bottom. No positive state was found to be stable in the gap.", "Counting from the valence-band top, the study from r²SCAN's energies, in the same gap, has (0/−1) at 0.54 eV. Not all of that study's levels are settled.", "At a charge of −2, with one unpaired electron and 34% of the atoms' spin on one Cu, it has 4 Se at 2.39 Å, where Ge had 4 Se at 2.41 Å. At a charge of −1, with two unpaired electrons and 45% of the atoms' spin on one Cu and three Se, it has 4 Se at 2.38 Å, where Ge had 4 Se at 2.41 Å. At a charge of 0, with three unpaired electrons and 46% of the atoms' spin on one Cu and four Se, it has 4 Se at 2.38 Å, where Ge had 4 Se at 2.41 Å.", "Where Cu has a partly filled d or f shell, its levels are less sure, since its structures and spins come from semilocal functionals, and a hybrid too can misplace such a shell. That near the conduction-band bottom, and at so high a charge, (−1/−2) may not lie in the gap at all, given the error of the correction for the cell's size.", "In r²SCAN another spin lay about as low at a charge of −1. The hybrid may not have been run with that spin, so such a charge may be more stable than it seems here.", "The remaining notes are on the crystal's structure and ground state.", "An estimate puts this formula's other structure higher. It rests on a stored DFT result in our DFT code's r²SCAN+rVV10, shifted by a fit to the scale of our DFT code's r²SCAN. Only the shift depends on a structure that a learned potential relaxed."]}, "run_times": {"this_property": ["Our DFT code, r²SCAN single point (8 atoms, 75 k-points): 8 s on 4 vCPUs (AMD EPYC).", "Our DFT code, HSE06 single point with band energies, 2 runs (8 atoms, 75 k-points): 41 s (bands at 1 k-point) and 57 s (bands at 3 k-points) on 16 vCPUs (AMD EPYC).", "Our DFT code, HSE06 single point (8 atoms, 75 k-points): 34 s on 16 vCPUs (AMD EPYC).", "Our DFT code, r²SCAN single point with band energies (8 atoms, 5×5×5 k-mesh, bands at 4 k-points): 15 s on 4 vCPUs (AMD EPYC).", "Our DFT code, r²SCAN DFPT permittivity and Born charges with their ground state (8 atoms, 75 k-points): 18 min on 4 vCPUs (AMD EPYC).", "Our DFT code, r²SCAN DFPT Γ-point phonons with their ground state (8 atoms, 75 k-points): 13 min on 16 vCPUs (AMD EPYC).", "pydefect, finite-size charge corrections, 27 runs: 2 to 3 s each on 4 vCPUs (AMD EPYC), summing to 61 s.", "Our DFT code, HSE06 single point of the perfect supercell for the step to the valence-band top (48 atoms, 1 k-point): 25 s on 16 vCPUs (Intel Xeon).", "Our DFT code, HSE06 single point with band edges for the step to the valence-band top (8 atoms, 125 k-points): 22 s on 16 vCPUs (Intel Xeon).", "Its runs, timed or not, include those on the perfect crystal, and the semilocal search for the defect's structures."]}}